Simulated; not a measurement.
{"formula": "Ag2MgSnSe4", "space_group": "I-42m", "property": "effective masses", "method": {"name": "r²SCAN+rVV10 without spin–orbit coupling or phonons, as the bare bands' conductivity masses, averaged over each edge's carriers at 300 K", "program": "The DFT code and BoltzTraP2 26.3.1"}, "notes": ["A carrier's mass is the harmonic mean over directions.", "The distance to the next band is the least at one k-point, among the states within 0.1 eV of the edge.", "Spin–orbit coupling on its heavy atoms can change the masses markedly.", "Spin–orbit coupling splits a degenerate valence top, and can make the holes' density-of-states mass lighter.", "The remaining notes are on the crystal's structure and ground state.", "r²SCAN+rVV10 puts Cu's and Ag's filled d levels too high, so such a compound's gap is typically 0.6 to 1.1 eV too narrow, and can close."], "caution": "Some of these results are doubtful; see the notes after them.", "structure": {"cell": {"a": 5.906, "c": 12.373}, "sites": [["Ag", "4d", 0, 0.5, 0.25], ["Mg", "2a", 0, 0, 0], ["Sn", "2b", 0, 0, 0.5], ["Se", "8i", 0.2475, 0.2475, 0.3788]], "relaxed_in": "r²SCAN+rVV10", "starting_structure": "a calculated one, made by putting other elements into a structure from the Materials Project or the Crystallography Open Database and relaxing it with the learned potential PET-OMat"}, "values": {"electron_mass_mₑ": 0.12, "electron_masses_by_direction_mₑ": {"in the ab plane": 0.11, "along c": 0.15}, "electron_density_of_states_mass_mₑ": 0.11, "effective_density_of_conduction_states_at_300_K_per_cm3": 8.9e+17, "conduction_bottom_at": "Γ", "distance_to_the_next_conduction_band_eV": 2.06, "hole_mass_mₑ": 0.8, "hole_masses_by_direction_mₑ": {"in the ab plane": 0.75, "along c": 0.9}, "hole_density_of_states_mass_mₑ": 1.7, "effective_density_of_valence_states_at_300_K_per_cm3": 5.5e+19, "valence_top_at": "Γ", "distance_to_the_next_valence_band_eV": 0.0}, "ground_state": {"method": "r²SCAN+rVV10", "program": "dft", "energy_above_hull_meV_per_atom": 32, "magnetic_order": "none"}, "notes_on_the_results": {"notes": ["Two bands meet at the valence top.", "The gap of these bands, 0.44 eV, is well under HSE06's with spin–orbit coupling, 0.94, so a light band's mass is probably too light.", "The remaining notes are on the crystal's structure and ground state.", "Another structure of this formula, one from Alexandria in space group I-4, lies 13 meV per atom below the crystal."], "on_the_method": {"known_error": "These bands' gap is far from HSE06's, which our tests don't cover, and a light band's mass can then be off by a factor of two or more."}}, "run_times": {"this_property": ["r²SCAN+rVV10 single point with band energies (8 atoms, 147 k-points, bands at 30 k-points): 16 s on 4 vCPUs (AMD EPYC).", "r²SCAN+rVV10 single point with band energies, 5 runs (8 atoms, 147 k-points): from 7 s (bands at 166 k-points) to 19 s (bands at 320 k-points) on 16 vCPUs (AMD EPYC), summing to 65 s.", "BoltzTraP2, band interpolation and Boltzmann transport (8 atoms, 4 bands, 587 irreducible k-points): 12 s on 4 vCPUs (AMD EPYC).", "Together these used 19 vCPU-minutes."]}}